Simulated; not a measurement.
{"formula": "Ni5O8", "space_group": "R-3m", "property": "relaxed structure and formation energy", "method": {"name": "r²SCAN+U (U = 2.4 eV on Ni)", "program": "dft", "known_error": "On oxides and halides with a U in our tests, it missed measured formation enthalpies by 0.03 eV per atom and volumes by 1% on average. Its competing phases and elements may have used one too. Put on one zero, their energies agreed within 0.13 meV per atom in nine of ten, but about one magnetic run in fifty ended in another state."}, "notes": ["A learned potential took the relaxation's first steps, and DFT finished it. No distortion of lower symmetry was looked for, except any that an order of spins or orbitals brings, so the crystal may be unstable against one.", "The hull is built from a list of measured and predicted phases of these elements, in the same method. Most of those were relaxed by a learned potential and then loosely by DFT, which in a few left the potential's cell as it was.", "The energies of the metals with a U, and of O₂, F₂ and Cl₂, each have a shift that is fitted to measured formation enthalpies.", "A label such as Ni1 counts that element's sites, in the structure's order.", "The formation energy is relative to Ni's fitted energy and O₂'s fitted energy.", "In our tests on oxides of divalent Mn or Ni, the gap in r²SCAN with a U was mostly too narrow, by up to 1.8 eV.", "r²SCAN+U can choose the wrong magnetic order, or give one to a crystal that really has none."], "values": {"formation_energy_eV_per_atom": -0.901, "energy_above_hull_meV_per_atom": 59, "band_gap_eV": 0.94, "gap_is_direct": false, "least_direct_gap_eV": 1.36, "density_g_per_cm3": 5.25, "volume_Å3_per_atom": 10.25, "magnetic_order": "ferrimagnetic", "kind_of_order_is_decided_in_this_method": true, "net_moment_μB_per_formula_unit": 0.0, "dimensions_of_bonding": 3, "is_polar": false, "nearest_neighbours_Å": {"Ni–O": 1.86}, "neighbours": {"Ni1": "6 O at 2.06 Å [NiO₆ octahedron, angles 78 to 102°]", "Ni2": "6 O at 2.02 Å [NiO₆ octahedron, angles 82 to 98°]", "Ni3": "6 O (4 at 1.86 and 2 at 1.89 Å) [NiO₆ octahedron, angles 82 to 98°]", "O1": "3 Ni at 1.89 Å", "O2": "4 Ni (2 at 1.86, 1 at 2.02 and 1 at 2.06 Å)"}, "shortest_distances_of_other_pairs_Å": {"Ni–Ni": 2.82}, "lowest_mixture_of_other_formulas": [{"formula": "Ni7O8", "space_group": "Fm-3m", "share_of_atoms": 0.824, "formation_energy_eV_per_atom": -1.166, "structure_is_from": "our own calculations"}, {"formula": "O2", "share_of_atoms": 0.176}], "energy_above_that_mixture_meV_per_atom": 59}, "structure": {"cell": {"a": 5.65, "c": 14.461}, "sites": [["Ni", "3a", 0, 0, 0], ["Ni", "3b", 0, 0, 0.5], ["Ni", "9d", 0.5, 0, 0.5], ["O", "6c", 0, 0, 0.2322], ["O", "18h", 0.1537, 0.8463, 0.0973]], "relaxed_in": "r²SCAN+U (U = 2.4 eV on Ni)", "before_relaxation": {"source": "a calculated one, made by putting other elements into a structure from the Materials Project or the Crystallography Open Database and relaxing it with the learned potential PET-OMat", "space_group": "R-3m", "cell": {"a": 5.682, "c": 14.604}, "sites": [["Ni", "3a", 0, 0, 0], ["Ni", "3b", 0, 0, 0.5], ["Ni", "9d", 0.5, 0, 0.5], ["O", "6c", 0, 0, 0.2325], ["O", "18h", 0.1538, 0.8462, 0.0973]]}}, "notes_on_the_results": {"notes": ["Through their 6 O, Ni1 and Ni2 each share edges with 6 Ni, and corners with 6 Ni (Ni–O–Ni 167°). Through its 6 O, Ni3 shares edges with 8 Ni.", "Another structure of this formula, one built by analogy with a form of Mn₅O₈, in space group C2/m, lies 24 meV per atom above the crystal.", "Its opposed Ni moments are equal, as in an antiferromagnet, and it counts as ferrimagnetic only because no symmetry relates their sites.", "Occupations of the d shells' natural orbitals, out of 1 for each spin, with U = 2.4 eV on Ni: Ni1, majority 1.00 × 2, 0.99 × 3 and minority 0.99 × 2, 0.98, 0.16 × 2; Ni2, majority 0.99 × 5 and minority 0.99 × 2, 0.98, 0.16 × 2; Ni3, 1.00, 0.99 × 2, 0.54, 0.53 in both spins.", "The band gap runs from the top of the valence bands at the zone-boundary point k = (0, 0, 1.5) in the spin of the negative moments to the bottom of the conduction bands at the zone-boundary point k = (0, 0.5, 1) in the other. The least direct gap within one spin lies at the zone-boundary point k = (0, 0.5, 1). Here k is in the reciprocal axes of the conventional cell."]}, "run_times": {"relaxation_and_ground_state": ["r²SCAN+U single point, 13 runs (13 atoms): from 6 s to 80 s (both of those: 4×4×4 k-mesh, spin-polarised) on 4 vCPUs, summing to 4.5 min.", "r²SCAN+U single point, 9 runs (spin-polarised): from 9 s (13 atoms, 6×6×6 k-mesh, light settings) to 44 s (52 atoms, 54 k-points, light settings) on 16 vCPUs (AMD EPYC), summing to 2.7 min.", "r²SCAN+U single point (13 atoms, 7×7×7 k-mesh, spin-polarised): 3 s on one H100 GPU.", "r²SCAN+U search for the lowest filling of the orbitals, 2 runs (13 atoms, spin-polarised, light settings): 26 s (16 k-points) and 57 s (25 k-points) on 4 vCPUs.", "r²SCAN+U relaxation, 2 runs (13 atoms, 7×7×7 k-mesh, spin-polarised, 5 steps): 4 s each on one H100 GPU.", "r²SCAN+U single point (13 atoms, 4×4×4 k-mesh, spin-polarised): 76 s on 4 vCPUs (AMD EPYC 9R45).", "r²SCAN+U single point with band energies, 2 runs (13 atoms, 7×7×7 k-mesh, spin-polarised): 10 s (bands at 23 k-points) and 21 s (bands at 63 k-points) on 4 vCPUs.", "Together these used 75 vCPU-minutes and 11 s of an H100."]}}